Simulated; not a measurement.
{"formula": "CdPu2O8", "space_group": "C2/m", "property": "relaxed structure and formation energy", "method": {"name": "r²SCAN", "program": "dft", "known_error": "On compounds of Pa to Cm in our tests, with or without rVV10, it missed over 50 measured formation enthalpies by 0.07 to 0.08 eV per atom and 147 volumes by 2.2% on average."}, "notes": ["A learned potential took the relaxation's first steps, and DFT finished it. No distortion of lower symmetry was looked for, except any that an order of spins or orbitals brings, so the crystal may be unstable against one.", "The values with spin–orbit coupling rest on a further run, with no atom moved and the spins started along c. All the others leave it out. With Pa to Cm we haven't tested the coupling's effect on the formation energy against measurement, and it can differ much between functionals and between programs.", "The hull is built from a list of measured and predicted phases of these elements, in the same method. Most of those were relaxed by a learned potential and then loosely by DFT, which in a few left the potential's cell as it was.", "In our tests the cohesive energies of Th to Cm missed by up to 1 eV per atom.", "The density takes Pu's mass number as 244.", "A label such as O1 counts that element's sites, in the structure's order.", "The formation energy is relative to hcp Cd, distorted δ-Pu (not its usual form, antiferromagnetic in r²SCAN, unlike the real metal) and O₂ molecules.", "Our list of phases has no other structure of this formula, so none was compared.", "A partly filled 5f shell has several states in r²SCAN, and a calculation can end in one that is up to 0.1 eV per atom above the lowest, with another gap and another ranking of the magnetic orders.", "The moments on plutonium are the spins alone, without the orbital moment, which opposes the spin and is usually as large or larger. The real moments on plutonium, and their order, may be quite different, or they may vanish.", "Plutonium has no stable isotope, so this crystal is radioactive.", "Its gap is called direct or indirect in the zone of the magnetic cell, which is twice as large as the crystal's primitive cell and folds its bands. r²SCAN puts the filled 5f levels of plutonium too high and the empty ones too low, so the real gap may be much wider than r²SCAN's, as it was by 1.5 to 2 eV in our tests of three dioxides.", "With spin–orbit coupling a gap in r²SCAN is usually too narrow, so it needn't be nearer the real one than the gap without.", "r²SCAN can choose the wrong magnetic order, or give one to a crystal that really has none."], "values": {"formation_energy_eV_per_atom": -2.037, "energy_above_hull_meV_per_atom": 153, "cohesive_energy_eV_per_atom": 4.79, "band_gap_eV": 1.02, "gap_is_direct": false, "least_direct_gap_eV": 1.03, "density_g_per_cm3": 7.37, "volume_Å3_per_atom": 14.91, "magnetic_order": "antiferromagnetic", "kind_of_order_is_decided_in_this_method": true, "net_moment_μB_per_formula_unit": 0.0, "formation_energy_with_spin_orbit_eV_per_atom": -2.119, "band_gap_with_spin_orbit_eV": 0.72, "dimensions_of_bonding": 3, "is_polar": false, "nearest_neighbours_Å": {"Pu–O": 1.76, "Cd–O": 2.27}, "neighbours": {"Cd": "6 O (2 at 2.27 and 4 at 2.32 Å) [CdO₆ octahedron, angles 78 to 102°]", "Pu": "6 O (2 at 1.76 to 1.78 and 4 at 2.11 to 2.20 Å, the nearest two 180° apart)", "O1": "1 Pu at 1.78 Å and 1 Cd at 2.27 Å", "O2": "1 Pu at 1.76 Å", "O3": "2 Pu at 2.11 and 2.20 Å and 1 Cd at 2.32 Å"}, "shortest_distances_of_other_pairs_Å": {"Cd–Pu": 3.3, "Pu–Pu": 3.46}, "lowest_mixture_of_other_formulas": [{"formula": "CdPuO4", "space_group": "Cmmm", "share_of_atoms": 0.545, "formation_energy_eV_per_atom": -2.216, "structure_is_by_analogy": true}, {"formula": "PuO2", "space_group": "Fm-3m", "share_of_atoms": 0.273, "formation_energy_eV_per_atom": -3.581, "structure_is_from": "the Materials Project"}, {"formula": "O2", "space_group": "C2/m", "share_of_atoms": 0.182, "formation_energy_eV_per_atom": -0.028, "structure_is_from": "the Materials Project"}], "energy_above_that_mixture_meV_per_atom": 153}, "structure": {"cell": {"a": 9.536, "b": 6.83, "c": 5.212, "beta": 104.87}, "sites": [["Cd", "2a", 0, 0, 0], ["Pu", "4i", 0.2768, 0, 0.5313], ["O", "4i", 0.1738, 0, 0.7728], ["O", "4i", 0.3786, 0, 0.2935], ["O", "8j", 0.1367, 0.2134, 0.3108]], "relaxed_in": "r²SCAN", "before_relaxation": {"source": "a calculated one from the Alexandria database", "space_group": "C2/m", "cell": {"a": 9.788, "b": 6.854, "c": 5.293, "beta": 104.78}, "sites": [["Cd", "2a", 0, 0, 0], ["Pu", "4i", 0.2761, 0, 0.5359], ["O", "4i", 0.1727, 0, 0.7787], ["O", "4i", 0.3794, 0, 0.2995], ["O", "8j", 0.1394, 0.2142, 0.3146]]}}, "notes_on_the_results": {"notes": ["Through its 6 O, Cd shares edges with 2 Pu, and corners with 6 Pu. Through its 6 O, Pu shares edges with 1 Cd and 2 Pu, and corners with 3 Cd."]}, "run_times": {"relaxation_and_ground_state": ["The learned potential PET-OMat, first guess at the structure, which DFT may not use (11 atoms): 8 s on 4 vCPUs (Intel Xeon).", "r²SCAN single point, 8 runs (11 atoms): from 20 s (135 k-points, light settings) to 66 s (144 k-points, spin-polarised, light settings) on 4 vCPUs (Intel Xeon), summing to 6.5 min.", "r²SCAN single point, 25 runs (spin-polarised): from 8 s to 96 s (both of those: 22 atoms, 72 k-points, light settings) on 16 vCPUs, summing to 16 min.", "r²SCAN relaxation (11 atoms, 120 k-points, spin-polarised, 9 steps): 2.1 min on 16 vCPUs (Intel Xeon).", "r²SCAN single point with band energies, 4 runs (22 atoms, spin-polarised): from 25 s (24 k-points, bands at 14 k-points) to 97 s (120 k-points, bands at 92 k-points) on 16 vCPUs (Intel Xeon), summing to 3.6 min.", "r²SCAN+SOC single point with band energies, 2 runs (22 atoms, 24 k-points): 8.9 min (bands at 14 k-points) and 30 min (with a search for the band edges over many further k-points) on 16 vCPUs (Intel Xeon).", "Together these used 17 vCPU-hours."]}}